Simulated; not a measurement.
{"formula": "Cu2PaF8", "space_group": "Fmm2", "property": "relaxed structure and formation energy", "method": {"name": "r²SCAN+U (U = 3 eV on Cu)", "program": "dft", "known_error": "On oxides, oxysalts and halides of mono- and divalent Cu in our tests, each left out of the fit of its elements' energies, it missed measured formation enthalpies by 0.02 eV per atom on average."}, "notes": ["The values with spin–orbit coupling rest on a further run, with no atom moved and the spins started along c. All the others leave it out. With Pa to Cm we haven't tested the coupling's effect on the formation energy against measurement, and it can differ much between functionals and between programs.", "The hull is built from a list of measured and predicted phases of these elements, in the same method. Most of those were relaxed by a learned potential and then loosely by DFT, which in a few left the potential's cell as it was.", "The energies of the metals with a U, and of O₂, F₂ and Cl₂, each have a shift that is fitted to measured formation enthalpies.", "A label such as Cu1 counts that element's sites, in the structure's order.", "The formation energy is relative to Cu's fitted energy, tetragonal Pa and F₂'s fitted energy.", "Few compounds of Pa have been made, so a missing competing phase is likelier than usual.", "Protactinium has no stable isotope, so this crystal is radioactive.", "In our tests on five chlorides and bromides, the gap in r²SCAN with a U was up to 1.5 eV too narrow. We have tested no fluoride, whose gap may be several eV too narrow.", "r²SCAN+U can choose the wrong magnetic order, or give one to a crystal that really has none.", "With a U, an order of the d orbitals can distort a crystal far more than it really does."], "caution": "Some of these results are doubtful; see the notes after them.", "values": {"formation_energy_eV_per_atom": -2.942, "energy_above_hull_meV_per_atom": 32, "band_gap_eV": 0.07, "gap_is_direct": true, "least_direct_gap_eV": 0.07, "density_g_per_cm3": 5.96, "volume_Å3_per_atom": 12.92, "magnetic_order": "ferromagnetic", "kind_of_order_is_decided_in_this_method": false, "net_moment_μB_per_formula_unit": 1.0, "formation_energy_with_spin_orbit_eV_per_atom": -2.953, "band_gap_with_spin_orbit_eV": 0.07, "dimensions_of_bonding": 3, "is_polar": true, "nearest_neighbours_Å": {"Cu–F": 1.97, "Pa–F": 2.13}, "neighbours": {"Cu1": "6 F (2 at 2.08, 2 at 2.10 and 2 at 2.31 Å) [CuF₆ octahedron, uneven bonds, angles 72 to 122°]", "Cu2": "6 F (4 at 1.97 and 2 at 2.43 Å) [CuF₆ octahedron, uneven bonds, angles 85 to 95°]", "Pa": "8 F at 2.13 to 2.42 Å [PaF₈ triangular dodecahedron]", "F1": "1 Pa at 2.18 Å and 2 Cu at 2.31 and 2.43 Å", "F2 and F4": "1 Cu at 1.97 to 2.08 Å and 1 Pa at 2.13 to 2.17 Å", "F3": "2 Cu at 1.97 and 2.10 Å (137° apart) and 1 Pa at 2.42 Å"}, "shortest_distances_of_other_pairs_Å": {"Cu–Pa": 3.43, "Cu–Cu": 3.79}, "lowest_mixture_of_other_formulas": [{"formula": "PaF5", "space_group": "I-42d", "share_of_atoms": 0.545, "formation_energy_eV_per_atom": -4.045, "structure_is_from": "our own calculations"}, {"formula": "CuF2", "space_group": "P2_1/c", "share_of_atoms": 0.409, "formation_energy_eV_per_atom": -1.878, "structure_is_from": "the Materials Project"}, {"formula": "Cu", "share_of_atoms": 0.045}], "energy_above_that_mixture_meV_per_atom": 32}, "structure": {"cell": {"a": 6.919, "b": 7.538, "c": 10.898}, "sites": [["Cu", "4a", 0, 0, 0], ["Cu", "4a", 0, 0, 0.3578], ["Pa", "4a", 0, 0, 0.6722], ["F", "8c", 0, 0.1803, 0.8285], ["F", "8c", 0, 0.2425, 0.092], ["F", "8d", 0.1965, 0, 0.4886], ["F", "8d", 0.1984, 0, 0.2278]], "relaxed_in": "r²SCAN+U (U = 3 eV on Cu)", "before_relaxation": {"source": "a calculated one from the Open Quantum Materials Database", "space_group": "I-4", "cell": {"a": 4.907, "c": 10.706}, "sites": [["Cu", "4e", 0, 0, 0.3154], ["Pa", "2a", 0, 0, 0], ["F", "8g", 0.1605, 0.2709, 0.4335], ["F", "8g", 0.1635, 0.7766, 0.828]]}}, "notes_on_the_results": {"notes": ["DFT reaches this structure both by itself and after a learned potential has taken the relaxation's first steps. No distortion of lower symmetry was looked for, except any that an order of spins or orbitals brings, so the crystal may be unstable against one.", "The crystal's relaxation began in space group I-4 with 11 atoms in the primitive cell, and didn't keep that symmetry.", "Through its 6 F, each Cu shares an edge with 1 Pa, and corners with 4 Cu (Cu–F–Cu 118 to 137°) and 4 Pa. Through its 8 F, Pa shares edges with 2 Cu, and corners with 8 Cu.", "Another structure of this formula, one from OQMD in space group I-42m, lies 13 meV per atom above the crystal.", "The lowest calculated mixture of competing phases rests on the fitted energy of Cu, with which that metal's compounds are usually off by 0.1 eV for each of its atoms, and seldom by over 0.3. Alloys and other metal-rich compounds of Cu are left out in r²SCAN+U, and one of them might lower the mixture.", "The magnetic order is undecided, since the lowest states are too close to rank with confidence.", "Occupations of the d shells' natural orbitals, out of 1 for each spin, with U = 3 eV on Cu: Cu2, majority 1.00 × 3, 0.99 × 2 and minority 1.00 × 3, 0.99, 0.42; Cu1, majority 1.00 × 3, 0.99 × 2 and minority 1.00 × 2, 0.99 × 2, 0.72.", "The electrons with a U may settle in several states, and this is the lowest that a search found in this cell. The orbitals with a U have less symmetry than the starting structure, and the atoms were free to follow.", "The band gap is direct, at the zone-boundary point k = (0, 1, 0). Both edges of the gap belong to the minority spin. Here k is in the reciprocal axes of the conventional cell.", "Spin–orbit coupling changes the gap by at most a third, and on average narrows the direct gaps by under a third of the least one, so the bands are taken not to be inverted by it."]}, "run_times": {"relaxation_and_ground_state": ["The learned potential PET-MAD, first guess at the structure, which DFT may not use (11 atoms): 9 s on 4 vCPUs (Intel Xeon).", "r²SCAN+U single point, 15 runs: from 32 s (11 atoms, 200 k-points, light settings) to 2.1 min (11 atoms, 180 k-points, spin-polarised, light settings) on 4 vCPUs (Intel Xeon), summing to 19 min.", "r²SCAN+U single point, 21 runs (spin-polarised): from 24 s (11 atoms, 240 k-points, light settings) to 12 min (44 atoms, 80 k-points, light settings) on 16 vCPUs (Intel Xeon), summing to 72 min.", "r²SCAN+U search for the lowest filling of the orbitals, 4 runs (spin-polarised, light settings): from 36 s (22 atoms, 12 k-points) to 4.5 min (11 atoms, 3×3×3 k-mesh) on 4 vCPUs (Intel Xeon), summing to 10 min.", "r²SCAN+U relaxation, 12 runs (spin-polarised): from 1.7 min (11 atoms, 128 k-points, 7 steps) to 35 min (22 atoms, 128 k-points, 29 steps) on 16 vCPUs (Intel Xeon), summing to 87 min.", "r²SCAN+U relaxation (44 atoms, 192 k-points, spin-polarised, 2 steps): 36 min on 32 vCPUs (Intel Xeon).", "r²SCAN+U single point with band energies, 3 runs (11 atoms, spin-polarised): from 26 s (180 k-points, bands at 18 k-points) to 3.2 min (588 k-points, bands at 427 k-points) on 16 vCPUs (Intel Xeon), summing to 5.5 min.", "r²SCAN+U+SOC single point with band energies, 2 runs (11 atoms, 180 k-points): 4.8 min (bands at 18 k-points) and 8.9 min (with a search for the band edges over many further k-points) on 16 vCPUs (Intel Xeon).", "Together these used 69 vCPU-hours."]}}